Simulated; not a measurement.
{"formula": "ErScS3", "space_group": "Pnma", "property": "band gap", "method": {"name": "HSE06, without phonons or spin–orbit coupling", "program": "our DFT code", "known_error": "In our tests on six semiconductors with 4f electrons in the core, HSE06's gap was narrower than the measured one, mostly an edge of absorption, by 0.35 eV on average and by up to 0.6."}, "notes": ["Real 4f levels can lie within the gap, and absorb light below it.", "Coordinates of k are in the reciprocal axes of the conventional cell.", "The remaining notes are on the crystal's structure and ground state.", "Er is calculated as trivalent, with its 4f electrons held in the core, so their moment and levels are left out. Its PAW file is pslibrary's, regenerated with an added f projector that was set by agreement with VASP."], "structure": {"cell": {"a": 6.953, "b": 9.512, "c": 6.338}, "sites": [["Er", "4c", 0.101, 0.25, 0.458], ["Sc", "4a", 0, 0, 0], ["S", "4c", 0.4492, 0.25, 0.6483], ["S", "8d", 0.184, 0.5733, 0.676]], "relaxed_in": "r²SCAN", "starting_structure": "a calculated one from the Materials Project"}, "values": {"band_gap_eV": 2.7, "gap_type": "indirect", "valence_top_at": "Γ", "conduction_bottom_at": "zone-boundary point k = (0.5, 0, 0.5)", "least_direct_gap_eV": 2.96, "least_direct_gap_at": "Γ"}, "ground_state": {"method": "r²SCAN", "program": "our DFT code", "energy_above_hull_meV_per_atom": 16, "band_gap_eV": 2.09, "magnetic_order_without_4f_moments": "none"}, "notes_on_the_results": {"notes": ["The remaining notes are on the crystal's structure and ground state.", "The crystal's relaxation began in space group Pna2_1 with 20 atoms in the primitive cell, and ended within 0.03 Å of the higher symmetry of space group Pnma."]}, "run_times": {"this_property": ["Our DFT code, HSE06 single point with band energies (20 atoms, 24 k-points, bands at 4 k-points): 4.7 min on 16 vCPUs (AMD EPYC)."]}}